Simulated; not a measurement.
{"formula": "BaSr2O3", "space_group": "Immm", "property": "infrared spectrum", "method": {"name": "r²SCAN, from the harmonic vibrations at Γ and the Born charges", "program": "dft", "known_error": "In our tests of r²SCAN on 200 measured infrared and Raman lines of 41 crystals, half of the frequencies were within 1.6% and nine in ten within 7%, soft ones worst, but no intensity was compared with a measurement."}, "notes": ["By symmetry, the optical modes are 2Ag + 2B2g + 2B3g, seen in Raman spectra alone; and 3B1u + 3B2u + 3B3u, seen in infrared spectra alone.", "Only a few kinds of bond are examined in naming a mode's motion, so it may also stretch others.", "The lines are at their harmonic, transverse frequencies. Stability away from Γ wasn't calculated. Intensities are areas, averaged over directions and for a mole of the formula as it's written. A relative one has the largest as 100, and is null where symmetry forbids the line. Brackets give the direction of the field that is absorbed. Only the main shares of the kinetic energy are given.", "The remaining notes are on the crystal's structure and ground state.", "The gap in r²SCAN is typically 20 to 30% too narrow, by our tests."], "caution": "Some of these results are doubtful; see the notes after them.", "values": {"infrared_active_lines": 9, "strongest_line_cm-1": 181, "its_intensity_km_per_mol": 930, "total_intensity_km_per_mol": 4046, "highest_polar_longitudinal_frequency_cm-1": 455, "lines": [{"frequency_cm-1": 76, "symmetry": "B3u (∥ a)", "relative_intensity": 14, "raman_active": false, "kinetic_energy": "Ba 59%, Sr 24%, O 17%"}, {"frequency_cm-1": 115, "symmetry": "B2g", "relative_intensity": null, "raman_active": true, "kinetic_energy": "Sr 100%"}, {"frequency_cm-1": 138, "symmetry": "B2u (∥ b)", "relative_intensity": 9, "raman_active": false, "kinetic_energy": "Sr 50%, Ba 46%"}, {"frequency_cm-1": 139, "symmetry": "B1u (∥ c)", "relative_intensity": 33, "raman_active": false, "kinetic_energy": "Ba 58%, O 25%, Sr 17%", "motion": "stretches Ba–O"}, {"frequency_cm-1": 139, "symmetry": "B3u (∥ a)", "relative_intensity": 65, "raman_active": false, "kinetic_energy": "O 76%, Sr 22%", "motion": "stretches Sr–O"}, {"frequency_cm-1": 144, "symmetry": "B2u (∥ b)", "relative_intensity": 98, "raman_active": false, "kinetic_energy": "O 85%", "motion": "stretches Sr–O"}, {"frequency_cm-1": 144, "symmetry": "B3g", "relative_intensity": null, "raman_active": true, "kinetic_energy": "Sr 94%"}, {"frequency_cm-1": 175, "symmetry": "Ag", "relative_intensity": null, "raman_active": true, "kinetic_energy": "Sr 100%"}, {"frequency_cm-1": 181, "symmetry": "B1u (∥ c)", "relative_intensity": 100, "raman_active": false, "kinetic_energy": "O 63%, Sr 33%", "motion": "stretches Sr–O"}, {"frequency_cm-1": 239, "symmetry": "B3u (∥ a)", "relative_intensity": 63, "raman_active": false, "kinetic_energy": "O 94%", "motion": "stretches Sr–O and Ba–O"}, {"frequency_cm-1": 261, "symmetry": "B3g", "relative_intensity": null, "raman_active": true, "kinetic_energy": "O 94%", "motion": "stretches Sr–O"}, {"frequency_cm-1": 264, "symmetry": "B2u (∥ b)", "relative_intensity": 41, "raman_active": false, "kinetic_energy": "O 97%", "motion": "stretches Ba–O"}, {"frequency_cm-1": 274, "symmetry": "B2g", "relative_intensity": null, "raman_active": true, "kinetic_energy": "O 100%"}, {"frequency_cm-1": 334, "symmetry": "B1u (∥ c)", "relative_intensity": 11, "raman_active": false, "kinetic_energy": "O 98%", "motion": "stretches Sr–O"}, {"frequency_cm-1": 352, "symmetry": "Ag", "relative_intensity": null, "raman_active": true, "kinetic_energy": "O 100%", "motion": "stretches Ba–O and Sr–O"}]}, "structure": {"cell": {"a": 3.726, "b": 5.301, "c": 11.267}, "sites": [["Ba", "2a", 0, 0, 0], ["Sr", "4i", 0, 0, 0.3316], ["O", "2d", 0.5, 0, 0.5], ["O", "4j", 0.5, 0, 0.1783]], "relaxed_in": "r²SCAN", "starting_structure": "a calculated one from the Alexandria database"}, "ground_state": {"method": "r²SCAN", "program": "dft", "energy_above_hull_meV_per_atom": 25, "magnetic_order": "none"}, "notes_on_the_results": {"notes": ["The second strongest line, at 144 cm⁻¹, is 98% as strong as the strongest, so a small error could make them change places.", "The Born charges, as means over directions and each element's atoms, are 2.72 for Ba, 2.42 for Sr and −2.52 for O."]}, "run_times": {"this_property": ["r²SCAN DFPT Γ-point phonons, permittivity and Born charges with their ground state (6 atoms, 135 k-points, further k-points of its own for the field's response): 19 s on 16 vCPUs (AMD EPYC)."]}}